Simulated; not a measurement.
{"title": "Selective deposition: binding and first reactions of RuCpEt(CO)₂ [dicarbonyl(cyclopentadienyl)(ethyl)ruthenium] on amorphous HfO₂ with 6.7 OH per nm²", "notation": "A star marks what is bound to the surface. Cp is cyclopentadienyl, Et is ethyl and CO is carbonyl.", "series": [{"series": "Selective deposition: RuCpEt(CO)₂ [dicarbonyl(cyclopentadienyl)(ethyl)ruthenium] on each surface", "what_changes": "the surface"}, {"series": "Selective deposition: each precursor on amorphous HfO₂ with 6.7 OH per nm²", "what_changes": "the precursor"}], "method": {"slab": "The slab was cut from a glass that the learned potential PET-MAD-S 1.6 quenched from the melt, and that r²SCAN+rVV10 relaxed to zero stress. Its lower part is held, and carries three split water molecules. That potential placed the water, and annealed the slab, and r²SCAN+rVV10 then chose among several forms. For this record DFT relaxed all but the 49 held atoms of the slab's 105 (Hf₂₈H₁₄O₆₃), in a periodic cell of 11.05 by 10.82 Å at 92° (1.19 nm²) that is 35 Å high.", "dft": "Plane-wave PAW DFT, with a cutoff of 540 eV (around which the plane waves fade out), the Γ point alone, Gaussian smearing of 0.01 eV and a dipole correction. Each gas is one molecule in a box, at the same cutoff. Structures were converged on r²SCAN+rVV10's own forces, to 0.03 eV/Å unless a doubt says otherwise, by our optimiser, in which a learned potential only chooses the next point. Each energy is then a single point with a search for lower electronic states, magnetic ones included. The values in HSE06-D3(BJ), optB88-vdW, rev-vdW-DF2 and ωB97M-V are such single points on r²SCAN+rVV10's structures, and not those methods' own minima or saddles. ωB97M-V was run only where r²SCAN+rVV10 gives the slab a gap of over 1.2 eV in all the states concerned.", "search_for_poses": "Poses of the whole molecule were proposed by the learned potential PET-MAD-S 1.6.0 and another learned potential, from 240 starts and by brief heating. DFT relaxed 7 of the lowest. The bound state is the lowest that stayed whole, of those and of the reactions' own starts, and a lower one may exist.", "search_for_reactions": "The sorts of reaction were chosen by rule, from the molecule's groups and the face's sites. Each was searched with the potential PET-MAD (PET-MAD-S 1.6, learned from r²SCAN without spin), with D3(BJ) added, from many docked starts at a few sites of each kind and from the lowest poses, by climbing from half-made bonds and by driving them. A second search with a learned potential proposed further paths. DFT followed the likeliest paths of the likeliest sorts, going by their tops and by how firmly their products are held. A product is its own path's, and a lower one may lie at another site. A saddle has a negative curvature in DFT, and was followed down on both sides. No barrier was searched for between the gas, the bound state and a path's own start. A lower path, or another reaction altogether, may exist.", "warnings": "The optimiser's points go through the program's interface for dynamics, which can warn of a trajectory's energy whenever the search jumps to an unrelated structure. A real change of electronic state at a given structure shows against its single point, and is then listed as a doubt.", "states": "All of these are r²SCAN+rVV10's, unless a key names another method. An atom's number is its place in the cell, and a bonded neighbour is any atom within about 1.3 times the sum of the covalent radii, which at a saddle can be a mere contact. Energies count from the surface before the step, with any arriving gas far away. An imaginary wavenumber is from DFT's curvature along a direction that the optimiser's model gave, so its size is a lower limit. Atoms' moments are Hirshfeld's. A slab's gap and edges are those of the whole thin slab at its k-points, surface states and underside included, so they aren't the material's own. Where a molecule has no bound empty level, its LUMO is a state of its box. The dipole is the whole cell's, and is positive where its positive end is on top. Lists of vibrations hold the other atoms still, and so can give a smaller imaginary one. Positions are those of the molecule and the atoms that hold it, with the vacuum along +z."}, "known_errors": ["This method's transition states missed our check against measurements: r²SCAN+rVV10 put 18 of 19, mostly of small molecules on silicon and metals, lower against the gas than experiments do, and was off by 0.38 eV on average (76% of their mean size, or 3.7 decades in a rate at 250 °C), and rev-vdW-DF2 by 0.30 eV (59%). A second check judged r²SCAN+rVV10's mean errors by pass marks that we fixed beforehand. Its measurements are mostly of small molecules, and its desorptions mostly of weakly bound ones, near 200 K. The 55 free-energy barriers to desorption from metals were 22% off, mostly too high, which passes, but is no better than guessing one value for all (rev-vdW-DF2 was 30% off, mostly too low, and misses). Without Au and Ag r²SCAN+rVV10's error is 32%, which would miss. The 31 on bare oxides and graphite were 18% off, which passes (rev-vdW-DF2 was 29% off, and misses). The 20 prefactors of desorption were 1.5 decades off, mostly too high, which only just passes, but is no better than guessing one value for all. The 16 free-energy barriers to a first reaction on metals were 26% off, mostly too low, which misses (rev-vdW-DF2 was 26% off, mostly too low, and misses). The 14 free-energy barriers to a layer's decomposition on metals were 51% off, mostly too high, which misses, and is no better than guessing one value for all (rev-vdW-DF2 was 50% off, and misses). The worst was four times too high, in a perfect layer that left its fragments no free site, and 3 more layers gave no value. The 10 chances that a precursor reacts at a collision were 4.2 decades off, too high in 8, which misses, and is no better than guessing one value for all (rev-vdW-DF2 was 4.0 decades off, too high in 8, and misses). About half of those references are our estimates from the dose that saturates a face, whereas the calculation is for its best site. The 12 chances that H₂ or CH₄ reacts at a collision with a metal were 1.6 decades off, too high in 12, which passes (rev-vdW-DF2 was 1.0 decades off, too high in 10, and passes). The 43 full layers' densities were 27% off, which misses. On metals the outcome was right for 42 of 43 molecules that react on heating, and 18 of 27 that leave whole, which misses. Another 5 of its slowest cases hadn't ended. No rate was checked for a precursor of Mo, Ru or Hf, on a native oxide, or for any precursor on a layer.", "In r²SCAN+rVV10, 39 bound states moved by 0.02 eV on average (1% of the binding), and by 0.2 eV at most. The tops of 34 fastest reactions moved by 0.11 eV (11% of the barrier): four were lower by 0.1 to 0.5 eV, and three were higher, the worst by 0.8 and 1.2 eV. Once a slower reaction's top fell by 0.5 eV, which made it the fastest. Both searches share their potentials and their rules for sites, so they can miss the same path.", "Outside the rates, energies are electronic ones, extrapolated to no smearing, with no zero-point, thermal or entropy terms and no spin–orbit coupling. They hold for this slab and coverage, and the slab's size wasn't varied for this case.", "The face is one ideal slab, without steps, defects or impurities other than any that its description names, and it carries one such molecule in each cell.", "These are calculated steps on ideal slabs, and no forecast of whether or where a film grows, even where the methods agree. A rule that we built on such steps called 22 of 50 published cases of selective deposition rightly (44%), where always saying “no selectivity” gets 25."], "doubts": ["This is one patch of 1.2 nm² of one glass, whose sites differ from each other and from other patches'.", "Some of these results are doubtful; see the notes after them."], "binding": {"value": {"quantity": "adsorption energy, which is negative where it binds. With its sign turned it's the barrier to desorption, if none lies in the way of adsorption", "eV": {"r²SCAN+rVV10": -1.05, "HSE06-D3(BJ)": -1.26, "optB88-vdW": -1.15, "rev-vdW-DF2": -0.86, "ωB97M-V": -1.1}, "agreement": "The slab's 5 methods with dispersion agree on the sign, and span 0.40 eV, or 38% of r²SCAN+rVV10's value."}, "relaxed_poses_above_the_lowest_in_r²SCAN+rVV10_eV": "0.00, 0.01, 0.02, 0.03, 0.04, 0.08, 0.18. These are the relaxations' own energies, before any search for a lower magnetic state.", "held_by": "1 hydrogen bond between its O and the face's H", "shortest_distances_Å": {"its O to the face's H": 2.13}, "states": {"the surface alone": {"bonded_neighbours_Å": {"Hf62": "O42 1.99, O78 2.00, O61 2.01, O80 2.12, O53 2.16, O54 2.20", "H99": "O72 0.96"}, "bader_charges_e": {"Hf62": 2.65, "H99": 0.59}, "gap_eV": {"r²SCAN+rVV10": 4.29, "HSE06-D3(BJ)": 5.31}, "band_edges_from_the_vacuum_eV": {"r²SCAN+rVV10": {"highest_filled": -5.69, "lowest_empty": -1.4}, "HSE06-D3(BJ)": {"highest_filled": -6.39, "lowest_empty": -1.07}}, "dipole_e_Å": 0.45}, "the free molecule": {"bonded_neighbours_Å": {"Ru106": "8 C at 1.85 to 2.30", "O125": "C124 1.15", "O127": "C126 1.15"}, "bader_charges_e": {"Ru106": 0.85, "O125": -1.2, "O127": -1.2}, "homo_lumo_gap_eV": {"r²SCAN+rVV10": 4.11, "HSE06-D3(BJ)": 5.02}}, "the bound molecule": {"bonded_neighbours_Å": {"Hf62": "O42 2.00, O78 2.01, O61 2.01, O80 2.12, O53 2.16, O54 2.23", "H99": "O72 0.96", "Ru106": "8 C at 1.84 to 2.30", "O125": "C124 1.16", "O127": "C126 1.16"}, "bader_charges_e": {"Hf62": 2.67, "H99": 0.6, "Ru106": 0.86, "O125": -1.23, "O127": -1.22, "sum over the atoms from the gas": -0.02}, "gap_eV": {"r²SCAN+rVV10": 3.77, "HSE06-D3(BJ)": 4.88}, "dipole_e_Å": 0.62}}, "vibrations": {"method": "r²SCAN+rVV10, harmonic, with imaginary wavenumbers written as negative", "moving_atoms": "C9H11O2Ru", "zero_point_energy_less_the_reactants_eV": 0.04, "wavenumbers_per_cm": [3718, 3242, 3237, 3225, 3215, 3200, 3088, 3059, 3053, 3011, 2993, 2029, 1964, 1490, 1489, 1469, 1456, 1437, 1396, 1373, 1368, 1278, 1266, 1197, 1126, 1078, 1068, 1045, 1029, 1012, 975, 967, 955, 932, 866, 855, 852, 843, 829, 749, 711, 634, 621, 616, 592, 555, 530, 523, 489, 475, 404, 361, 328, 320, 276, 271, 147, 144, 129, 115, 104, 92, 83, 65, 43, 38, 36, 30, 17]}, "positions_Å": "O42 10.31 5.04 12.61; O53 10.98 3.15 14.23; O54 11.43 6.88 13.92; O61 8.25 4.74 14.73; Hf62 10.22 5.13 14.60; O72 5.02 2.78 17.63; O78 11.83 5.07 15.80; O80 9.46 6.83 15.63; H99 5.49 2.73 18.47; Ru106 9.85 1.62 19.12; C107 12.06 1.06 19.09; C108 11.38 0.24 18.13; C109 10.45 -0.58 18.82; C110 10.55 -0.26 20.22; C111 11.55 0.73 20.37; H112 12.82 1.80 18.86; H113 11.53 0.25 17.06; H114 9.79 -1.31 18.38; H115 9.98 -0.72 21.01; H116 11.83 1.20 21.30; C117 8.88 4.38 20.35; C118 9.88 3.26 20.53; H119 9.01 5.15 21.13; H120 7.85 4.03 20.43; H121 8.98 4.89 19.39; H122 9.75 2.79 21.51; H123 10.90 3.65 20.47; C124 9.70 2.87 17.78; O125 9.64 3.67 16.94; C126 8.02 1.55 19.35; O127 6.88 1.52 19.53"}, "reactions": [{"sort": "exchange of its C₅H₅ with the face's O–H", "equation": "O–H* + RuCpEt(CO)₂ → O–RuEt(CO)₂* + CpH", "reacting_bonds": {"where_the_path's_search_began": "at an OH bonded to one Hf, with the proton of a neighbour, an OH bonded to two Hf", "bonds_to_form": ["H99–C107", "Ru106–O103"], "bonds_to_break": ["O72–H99"], "bonds_free_to_break_or_stay": ["Ru106–C107", "Ru106–C108", "Ru106–C109", "Ru106–C110", "Ru106–C111"]}, "outcome": "Three saddles were found on the path. The product has a lower form, which a learned potential found and DFT relaxed, and the way to it wasn't calculated.", "doubts": ["Some of these results are doubtful; see the notes after them."], "values": [{"quantity": "barrier, from the bound molecule to the highest saddle", "eV": {"r²SCAN+rVV10": 1.38, "HSE06-D3(BJ)": 1.66, "optB88-vdW": 1.4, "rev-vdW-DF2": 1.4, "ωB97M-V": 1.77}, "agreement": "The slab's 5 methods with dispersion span 0.39 eV, or 28% of r²SCAN+rVV10's value."}, {"quantity": "energy of the highest saddle, from the reactants apart", "eV": {"r²SCAN+rVV10": 0.33, "HSE06-D3(BJ)": 0.39, "optB88-vdW": 0.25, "rev-vdW-DF2": 0.55, "ωB97M-V": 0.67}, "agreement": "The slab's 5 methods with dispersion agree on the sign, and span 0.42 eV, or 127% of r²SCAN+rVV10's value."}, {"quantity": "reaction energy with all the products on the surface, from the reactants apart", "eV": {"r²SCAN+rVV10": -0.36, "HSE06-D3(BJ)": -0.34, "optB88-vdW": -0.48, "rev-vdW-DF2": -0.1, "ωB97M-V": -0.3}, "agreement": "The slab's 5 methods with dispersion agree on the sign, and span 0.38 eV, or 106% of r²SCAN+rVV10's value."}, {"quantity": "reaction energy with the by-product in the gas, from the reactants apart", "eV": {"r²SCAN+rVV10": 0.29, "HSE06-D3(BJ)": 0.38, "optB88-vdW": 0.22, "rev-vdW-DF2": 0.4, "ωB97M-V": 0.52}, "agreement": "The slab's 5 methods with dispersion agree on the sign, and span 0.30 eV, or 103% of r²SCAN+rVV10's value."}, {"quantity": "the same, with the product in its settled form", "eV": {"r²SCAN+rVV10": 0.12, "HSE06-D3(BJ)": 0.12, "optB88-vdW": -0.03, "rev-vdW-DF2": 0.23, "ωB97M-V": 0.27}, "agreement": "The slab's 5 methods with dispersion lie on both sides of zero, and span 0.30 eV, or 250% of r²SCAN+rVV10's value."}, {"quantity": "desorption energy of the by-product, which includes the surface's relaxation afterwards, with no barrier searched for", "eV": {"r²SCAN+rVV10": 0.65, "HSE06-D3(BJ)": 0.72, "optB88-vdW": 0.69, "rev-vdW-DF2": 0.5, "ωB97M-V": 0.83}, "agreement": "The slab's 5 methods with dispersion agree on the sign, and span 0.33 eV, or 51% of r²SCAN+rVV10's value."}], "notes": ["Where two minima follow each other on the path, the saddle between them wasn't located. They can differ in conformation or in bonding.", "HSE06-D3(BJ)'s values are less sure, since the program warned of saddle 1, saddle 2 and the settled product (dispersion reference change)."], "states": [{"state": "the path's start", "is": "a minimum", "energy_eV": -0.95, "lengths_Å": {"H99–C107": 4.29, "Ru106–O103": 4.97, "O72–H99": 0.96, "Ru106–C107": 2.29, "Ru106–C108": 2.3, "Ru106–C109": 2.3, "Ru106–C110": 2.28, "Ru106–C111": 2.29}, "bonded_neighbours_Å": {"O72": "H99 0.96, Hf74 2.11, Hf55 2.19", "H99": "O72 0.96", "O103": "H104 0.96, Hf55 2.02", "Ru106": "8 C at 1.83 to 2.30", "C107": "H112 1.08, C111 1.42, C108 1.44, Ru106 2.29", "C108": "H113 1.08, C109 1.42, C107 1.44, Ru106 2.30", "C109": "H114 1.08, C108 1.42, C110 1.44, Ru106 2.30", "C110": "H115 1.08, C111 1.42, C109 1.44, Ru106 2.28", "C111": "H116 1.08, C110 1.42, C107 1.42, Ru106 2.29"}, "bader_charges_e": {"O72": -1.33, "H99": 0.62, "O103": -1.26, "Ru106": 0.86, "C107": -0.14, "C108": -0.12, "C109": -0.13, "C110": -0.14, "C111": -0.09, "sum over the atoms from the gas": 0.0}, "gap_eV": {"r²SCAN+rVV10": 4.01, "HSE06-D3(BJ)": 4.92}, "dipole_e_Å": 0.22}, {"state": "intermediate 1", "is": "a minimum", "energy_eV": 0.27, "lengths_Å": {"H99–C107": 3.49, "Ru106–O103": 2.3, "O72–H99": 0.97, "Ru106–C107": 2.99, "Ru106–C108": 3.16, "Ru106–C109": 2.73, "Ru106–C110": 2.31, "Ru106–C111": 2.41}}, {"state": "saddle 1", "is": "a saddle", "energy_eV": 0.32, "lengths_Å": {"H99–C107": 3.28, "Ru106–O103": 2.23, "O72–H99": 0.98, "Ru106–C107": 3.34, "Ru106–C108": 3.29, "Ru106–C109": 2.65, "Ru106–C110": 2.31, "Ru106–C111": 2.76}, "angles_deg": {"O72–H99–C107": 133, "Ru106–C107–H99": 48, "C107–Ru106–O103": 62, "C108–Ru106–O103": 65, "C109–Ru106–O103": 89, "C110–Ru106–O103": 105, "C111–Ru106–O103": 82}, "imaginary_wavenumber_per_cm": 39, "bonded_neighbours_Å": {"O72": "H99 0.98, Hf74 2.10, Hf55 2.17", "H99": "O72 0.98", "O103": "H104 0.96, Hf55 2.10, Ru106 2.23", "Ru106": "C126 1.82, C124 1.84, C118 2.12, C110 2.31, O103 2.23", "C107": "H112 1.08, C108 1.40, C111 1.41", "C108": "H113 1.08, C107 1.40, C109 1.42", "C109": "H114 1.08, C108 1.42, C110 1.43", "C110": "H115 1.08, C111 1.42, C109 1.43, Ru106 2.31", "C111": "H116 1.08, C107 1.41, C110 1.42"}, "bader_charges_e": {"O72": -1.33, "H99": 0.59, "O103": -1.24, "Ru106": 0.93, "C107": -0.05, "C108": -0.07, "C109": -0.18, "C110": -0.16, "C111": -0.09}, "gap_eV": {"r²SCAN+rVV10": 2.71, "HSE06-D3(BJ)": 3.46}, "dipole_e_Å": 0.0}, {"state": "intermediate 2", "is": "a minimum", "energy_eV": 0.1, "lengths_Å": {"H99–C107": 2.65, "Ru106–O103": 2.21, "O72–H99": 1.0, "Ru106–C107": 3.86, "Ru106–C108": 3.83, "Ru106–C109": 3.04, "Ru106–C110": 2.36, "Ru106–C111": 3.09}, "other_bonds_since_the_reactants": "O72–Ru106 formed"}, {"state": "saddle 2", "is": "a saddle", "energy_eV": 0.18, "lengths_Å": {"H99–C107": 2.17, "Ru106–O103": 2.26, "O72–H99": 1.0, "Ru106–C107": 3.42, "Ru106–C108": 3.77, "Ru106–C109": 3.33, "Ru106–C110": 2.54, "Ru106–C111": 2.62}, "angles_deg": {"O72–H99–C107": 144, "Ru106–C107–H99": 49, "C107–Ru106–O103": 68, "C108–Ru106–O103": 85, "C109–Ru106–O103": 107, "C110–Ru106–O103": 108, "C111–Ru106–O103": 77}, "imaginary_wavenumber_per_cm": 67, "bonded_neighbours_Å": {"O72": "H99 1.00, Hf74 2.15, Hf55 2.24, Ru106 2.26", "H99": "O72 1.00", "O103": "H104 0.96, Hf55 2.08, Ru106 2.26", "Ru106": "C126 1.81, C124 1.83, C118 2.11, O103 2.26, O72 2.26", "C107": "H112 1.08, C111 1.40, C108 1.42", "C108": "H113 1.08, C109 1.40, C107 1.42", "C109": "H114 1.08, C108 1.40, C110 1.42", "C110": "H115 1.08, C109 1.42, C111 1.43", "C111": "H116 1.08, C107 1.40, C110 1.43"}, "bader_charges_e": {"O72": -1.32, "H99": 0.61, "O103": -1.25, "Ru106": 1.03, "C107": -0.08, "C108": -0.14, "C109": -0.08, "C110": -0.14, "C111": -0.13}, "gap_eV": {"r²SCAN+rVV10": 2.76, "HSE06-D3(BJ)": 3.5}, "dipole_e_Å": -0.07}, {"state": "intermediate 3", "is": "a minimum", "energy_eV": 0.12, "lengths_Å": {"H99–C107": 1.92, "Ru106–O103": 2.23, "O72–H99": 1.0, "Ru106–C107": 3.17, "Ru106–C108": 3.92, "Ru106–C109": 3.82, "Ru106–C110": 2.99, "Ru106–C111": 2.37}, "other_bonds_since_the_reactants": "O72–Ru106 formed"}, {"state": "saddle 3", "is": "a saddle", "energy_eV": 0.33, "lengths_Å": {"H99–C107": 1.39, "Ru106–O103": 2.2, "O72–H99": 1.25, "Ru106–C107": 3.19, "Ru106–C108": 3.92, "Ru106–C109": 3.73, "Ru106–C110": 2.87, "Ru106–C111": 2.44}, "angles_deg": {"O72–H99–C107": 166, "Ru106–C107–H99": 50, "C107–Ru106–O103": 74, "C108–Ru106–O103": 93, "C109–Ru106–O103": 112, "C110–Ru106–O103": 111, "C111–Ru106–O103": 81}, "imaginary_wavenumber_per_cm": 1073, "bonded_neighbours_Å": {"O72": "H99 1.25, Hf74 2.08, Hf55 2.17, Ru106 2.23", "H99": "O72 1.25, C107 1.39", "O103": "H104 0.96, Hf55 2.11, Ru106 2.20", "Ru106": "C126 1.82, C124 1.83, C118 2.12, C111 2.44, O103 2.20, O72 2.23", "C107": "H112 1.08, H99 1.39, C108 1.43, C111 1.45", "C108": "H113 1.09, C109 1.39, C107 1.43", "C109": "H114 1.08, C108 1.39, C110 1.41", "C110": "H115 1.08, C111 1.41, C109 1.41", "C111": "H116 1.08, C110 1.41, C107 1.45, Ru106 2.44"}, "bader_charges_e": {"O72": -1.28, "H99": 0.44, "O103": -1.24, "Ru106": 1.05, "C107": -0.17, "C108": -0.07, "C109": -0.04, "C110": -0.05, "C111": -0.17}, "gap_eV": {"r²SCAN+rVV10": 3.56, "HSE06-D3(BJ)": 4.35}, "dipole_e_Å": 0.16}, {"state": "the path's end", "is": "a minimum", "energy_eV": -0.36, "lengths_Å": {"H99–C107": 1.1, "Ru106–O103": 2.17, "O72–H99": 2.61, "Ru106–C107": 3.45, "Ru106–C108": 3.98, "Ru106–C109": 3.62, "Ru106–C110": 2.71, "Ru106–C111": 2.53}, "bonded_neighbours_Å": {"O72": "Hf74 2.01, Hf55 2.08, Ru106 2.16", "H99": "C107 1.10", "O103": "H104 0.96, Hf55 2.13, Ru106 2.17", "Ru106": "C124 1.82, C126 1.83, C118 2.13, C111 2.53, O72 2.16, O103 2.17", "C107": "H99 1.10, H112 1.10, C108 1.49, C111 1.49", "C108": "H113 1.08, C109 1.35, C107 1.49", "C109": "H114 1.08, C108 1.35, C110 1.46", "C110": "H115 1.08, C111 1.37, C109 1.46", "C111": "H116 1.08, C110 1.37, C107 1.49, Ru106 2.53"}, "bader_charges_e": {"O72": -1.29, "H99": 0.1, "O103": -1.23, "Ru106": 1.1, "C107": 0.0, "C108": -0.04, "C109": -0.02, "C110": -0.06, "C111": -0.11}, "gap_eV": {"r²SCAN+rVV10": 3.42, "HSE06-D3(BJ)": 4.52}, "dipole_e_Å": 0.44, "other_bonds_since_the_reactants": "O72–Ru106 formed"}, {"state": "the surface after the step", "is": "a minimum", "lengths_Å": {"Ru106–O103": 2.15}, "bonded_neighbours_Å": {"O72": "Hf74 2.01, Hf55 2.13, Ru106 2.08", "O103": "H104 0.96, Hf55 2.12, Ru106 2.15", "Ru106": "C126 1.82, C124 1.84, C118 2.09, O72 2.08, O103 2.15"}, "bader_charges_e": {"O72": -1.28, "O103": -1.22, "Ru106": 1.11}, "gap_eV": {"r²SCAN+rVV10": 3.85, "HSE06-D3(BJ)": 4.88}, "band_edges_from_the_vacuum_eV": {"r²SCAN+rVV10": {"highest_filled": -6.15, "lowest_empty": -2.3}, "HSE06-D3(BJ)": {"highest_filled": -6.82, "lowest_empty": -1.95}}, "dipole_e_Å": 0.09, "other_bonds_since_the_reactants": "O72–Ru106 formed"}, {"state": "the leaving gas", "is": "a molecule of C₅H₆", "lengths_Å": {"H99–C107": 1.1}, "bonded_neighbours_Å": {"H99": "C107 1.10", "C107": "H112 1.10, H99 1.10, C108 1.50, C111 1.50", "C108": "H113 1.08, C109 1.35, C107 1.50", "C109": "H114 1.08, C108 1.35, C110 1.46", "C110": "H115 1.08, C111 1.35, C109 1.46", "C111": "H116 1.08, C110 1.35, C107 1.50"}, "bader_charges_e": {"H99": 0.03, "C107": 0.02, "C108": -0.05, "C109": -0.04, "C110": -0.04, "C111": -0.05}, "homo_lumo_gap_eV": {"r²SCAN+rVV10": 4.15, "HSE06-D3(BJ)": 5.0}}, {"state": "the settled product", "bonded_neighbours_Å": {"O72": "Hf74 2.03, Hf55 2.11, Ru106 2.06", "O103": "H104 0.96, Ru106 2.12, Hf55 2.13", "Ru106": "C126 1.83, C124 1.84, C118 2.09, O72 2.06, O103 2.12"}, "bader_charges_e": {"O72": -1.29, "O103": -1.24, "Ru106": 1.07}, "gap_eV": {"r²SCAN+rVV10": 3.33, "HSE06-D3(BJ)": 4.38}, "dipole_e_Å": 0.12}], "vibrations_at_its_top": {"method": "r²SCAN+rVV10, harmonic, with imaginary wavenumbers written as negative", "moving_atoms": "C9H12O4Ru", "zero_point_energy_less_the_reactants_eV": -0.1, "wavenumbers_per_cm": [3851, 3217, 3204, 3195, 3185, 3145, 3076, 3048, 3045, 3012, 2986, 2057, 1986, 1501, 1493, 1491, 1474, 1444, 1416, 1382, 1352, 1296, 1271, 1265, 1216, 1182, 1130, 1090, 1068, 1028, 1014, 1006, 976, 960, 939, 909, 850, 843, 816, 800, 763, 748, 726, 677, 661, 618, 606, 597, 566, 550, 535, 513, 506, 492, 458, 429, 386, 376, 304, 272, 256, 225, 202, 188, 138, 130, 115, 110, 97, 96, 80, 76, 65, 60, 38, 30, 20, -1077]}, "positions_Å": {"saddle 3": "Hf55 4.20 4.59 16.73; O72 5.34 2.88 17.43; Hf74 4.95 1.32 16.11; H99 6.53 3.23 17.55; O103 4.75 4.97 18.73; H104 4.38 5.61 19.33; Ru106 5.12 3.00 19.65; C107 7.76 3.70 18.00; C108 8.53 2.51 17.79; C109 8.58 1.79 18.97; C110 7.93 2.54 19.98; C111 7.43 3.73 19.41; H112 7.85 4.58 17.39; H113 8.96 2.23 16.84; H114 9.01 0.80 19.10; H115 7.86 2.25 21.02; H116 7.16 4.62 19.96; C117 4.69 5.12 21.78; C118 5.18 3.68 21.65; H119 4.72 5.45 22.83; H120 3.65 5.23 21.45; H121 5.31 5.82 21.22; H122 4.60 3.04 22.31; H123 6.22 3.61 21.97; C124 3.33 2.68 19.88; O125 2.22 2.47 20.13; C126 5.44 1.30 20.25; O127 5.59 0.23 20.63", "the surface after the step": "Hf55 4.21 4.58 16.69; O72 4.91 2.75 17.54; Hf74 4.95 1.33 16.12; O103 4.47 4.88 18.77; H104 4.11 5.59 19.31; Ru106 3.76 2.92 19.26; C117 5.96 3.72 21.20; C118 5.39 2.50 20.50; H119 6.84 3.43 21.78; H120 5.24 4.16 21.90; H121 6.26 4.49 20.49; H122 5.14 1.72 21.23; H123 6.10 2.08 19.78; C124 2.74 3.38 20.72; O125 2.11 3.70 21.63; C126 3.16 1.21 19.48; O127 2.78 0.13 19.63"}, "notes_on_the_results": {"doubts": ["Intermediate 1 lies 1.21 eV above the path's start. No path up to it was converged, so a higher saddle may lie there."]}}, {"sort": "exchange of its Et with the face's O–H", "equation": "O–H* + RuCpEt(CO)₂ → O–Ru(C₅H₅)(CO)₂* + C₂H₆", "reacting_bonds": {"where_the_path's_search_began": "at an OH bonded to two Hf, with that group's own hydrogen", "bonds_to_form": ["H99–C118", "Ru106–O72"], "bonds_to_break": ["O72–H99", "Ru106–C118"]}, "outcome": "Two saddles were found on the path.", "values": [{"quantity": "barrier, from the bound molecule to the highest saddle", "eV": {"r²SCAN+rVV10": 1.77, "HSE06-D3(BJ)": 1.89, "optB88-vdW": 1.7, "rev-vdW-DF2": 1.66}, "agreement": "The slab's 4 methods with dispersion span 0.23 eV, or 13% of r²SCAN+rVV10's value."}, {"quantity": "energy of the highest saddle, from the reactants apart", "eV": {"r²SCAN+rVV10": 0.71, "HSE06-D3(BJ)": 0.62, "optB88-vdW": 0.55, "rev-vdW-DF2": 0.8}, "agreement": "The slab's 4 methods with dispersion agree on the sign, and span 0.25 eV, or 35% of r²SCAN+rVV10's value."}, {"quantity": "reaction energy with all the products on the surface, from the reactants apart", "eV": {"r²SCAN+rVV10": -1.09, "HSE06-D3(BJ)": -1.22, "optB88-vdW": -1.25, "rev-vdW-DF2": -0.89}, "agreement": "The slab's 4 methods with dispersion agree on the sign, and span 0.36 eV, or 33% of r²SCAN+rVV10's value."}, {"quantity": "reaction energy with the by-product in the gas, from the reactants apart", "eV": {"r²SCAN+rVV10": -0.76, "HSE06-D3(BJ)": -0.83, "optB88-vdW": -0.84, "rev-vdW-DF2": -0.6}, "agreement": "The slab's 4 methods with dispersion agree on the sign, and span 0.24 eV, or 32% of r²SCAN+rVV10's value."}, {"quantity": "desorption energy of the by-product, which includes the surface's relaxation afterwards, with no barrier searched for", "eV": {"r²SCAN+rVV10": 0.34, "HSE06-D3(BJ)": 0.39, "optB88-vdW": 0.41, "rev-vdW-DF2": 0.29}, "agreement": "The slab's 4 methods with dispersion agree on the sign, and span 0.12 eV, or 35% of r²SCAN+rVV10's value."}], "states": [{"state": "saddle 1", "is": "a saddle", "energy_eV": 0.71, "lengths_Å": {"H99–C118": 1.3, "Ru106–O72": 3.38, "O72–H99": 1.47, "Ru106–C118": 2.39}, "angles_deg": {"O72–H99–C118": 146, "Ru106–C118–H99": 66, "H99–O72–Ru106": 29, "C118–Ru106–O72": 51}, "imaginary_wavenumber_per_cm": 1114, "bonded_neighbours_Å": {"O72": "Hf74 2.04, Hf55 2.08", "H99": "C118 1.30", "Ru106": "8 C at 1.86 to 2.39", "C118": "H122 1.09, H123 1.10, H99 1.30, C117 1.52, Ru106 2.39"}, "bader_charges_e": {"O72": -1.3, "H99": 0.37, "Ru106": 0.89, "C118": -0.33}, "gap_eV": {"r²SCAN+rVV10": 2.52, "HSE06-D3(BJ)": 3.67}, "dipole_e_Å": 0.82}, {"state": "the path's end", "is": "a minimum", "energy_eV": -1.09, "lengths_Å": {"H99–C118": 1.09, "Ru106–O72": 2.1, "O72–H99": 3.15, "Ru106–C118": 4.68}, "bonded_neighbours_Å": {"O72": "Hf74 2.06, Hf55 2.10, Ru106 2.10", "H99": "C118 1.09", "Ru106": "C126 1.86, C124 1.86, C109 2.22, C110 2.23, C111 2.28, C108 2.30, C107 2.31, O72 2.10", "C118": "H123 1.09, H122 1.09, H99 1.09, C117 1.53"}, "bader_charges_e": {"O72": -1.26, "H99": -0.01, "Ru106": 1.03, "C118": 0.05}, "gap_eV": {"r²SCAN+rVV10": 2.92, "HSE06-D3(BJ)": 4.13}, "dipole_e_Å": 0.76}, {"state": "the surface after the step", "is": "a minimum", "lengths_Å": {"Ru106–O72": 2.1}, "bonded_neighbours_Å": {"O72": "Hf74 2.06, Hf55 2.09, Ru106 2.10", "Ru106": "C126 1.86, C124 1.86, C109 2.22, C110 2.23, C111 2.27, C108 2.29, C107 2.31, O72 2.10"}, "bader_charges_e": {"O72": -1.26, "Ru106": 1.03}, "gap_eV": {"r²SCAN+rVV10": 2.91, "HSE06-D3(BJ)": 4.11}, "band_edges_from_the_vacuum_eV": {"r²SCAN+rVV10": {"highest_filled": -5.28, "lowest_empty": -2.37}, "HSE06-D3(BJ)": {"highest_filled": -5.92, "lowest_empty": -1.81}}, "dipole_e_Å": 0.77, "other_bonds_since_the_reactants": "O51–Hf55 parted"}]}, {"sort": "scission of its Ru–Et bond", "equation": "RuCpEt(CO)₂ → Ru(C₅H₅)(CO)₂* + Et*", "reacting_bonds": {"where_the_path's_search_began": "with the molecule's Ru brought to an OH bonded to one Hf, and its C to a Hf atom bonded to six O", "bonds_to_form": ["Ru106–O100", "C118–Hf73"], "bonds_to_break": ["Ru106–C118"]}, "outcome": "One saddle was found on the path. Another proposed path has a saddle 0.48 eV lower in r²SCAN+rVV10, but was passed over, as its product was poorer or its other stages higher or not found.", "doubts": ["Some of these results are doubtful; see the notes after them."], "values": [{"quantity": "barrier, from the bound molecule to the highest saddle", "eV": {"r²SCAN+rVV10": 2.53, "HSE06-D3(BJ)": 2.73, "optB88-vdW": 2.43, "rev-vdW-DF2": 2.45}, "agreement": "The slab's 4 methods with dispersion span 0.30 eV, or 12% of r²SCAN+rVV10's value."}, {"quantity": "energy of the highest saddle, from the reactants apart", "eV": {"r²SCAN+rVV10": 1.48, "HSE06-D3(BJ)": 1.47, "optB88-vdW": 1.28, "rev-vdW-DF2": 1.59}, "agreement": "The slab's 4 methods with dispersion agree on the sign, and span 0.31 eV, or 21% of r²SCAN+rVV10's value."}, {"quantity": "reaction energy with all the products on the surface, from the reactants apart", "eV": {"r²SCAN+rVV10": 0.3, "HSE06-D3(BJ)": 0.13, "optB88-vdW": 0.28, "rev-vdW-DF2": 0.61}, "agreement": "The slab's 4 methods with dispersion agree on the sign, and span 0.48 eV, or 160% of r²SCAN+rVV10's value."}], "states": [{"state": "the saddle", "is": "a saddle", "energy_eV": 1.48, "lengths_Å": {"Ru106–O100": 2.85, "C118–Hf73": 2.41, "Ru106–C118": 3.39}, "angles_deg": {"C118–Ru106–O100": 82, "Ru106–C118–Hf73": 113}, "imaginary_wavenumber_per_cm": 81, "bonded_neighbours_Å": {"Hf73": "O59 2.06, O63 2.07, O76 2.08, O77 2.15, O66 2.23, O67 2.29, C118 2.41", "O100": "H101 0.97, Hf71 2.06", "Ru106": "C124 1.87, C126 1.87, C109 2.16, C108 2.25, C110 2.26, C111 2.30, C107 2.31", "C118": "H123 1.09, H122 1.12, C117 1.50, Hf73 2.41"}, "bader_charges_e": {"Hf73": 2.67, "O100": -1.28, "Ru106": 0.89, "C118": -0.31, "sum over the atoms from the gas": 0.08}, "moments_muB": {"cell": 0.0, "C118": -0.16, "Ru106": 0.15}, "gap_eV": {"r²SCAN+rVV10": 0.8, "HSE06-D3(BJ)": 1.26}, "dipole_e_Å": 0.89}, {"state": "the path's end", "is": "a minimum", "energy_eV": 0.3, "lengths_Å": {"Ru106–O100": 2.12, "C118–Hf73": 2.33, "Ru106–C118": 4.52}, "bonded_neighbours_Å": {"Hf73": "O76 2.06, O63 2.07, O59 2.11, O77 2.15, O66 2.27, O67 2.38, C118 2.33", "O100": "H101 0.99, Hf71 2.12, Ru106 2.12", "Ru106": "C124 1.86, C126 1.87, C109 2.20, C110 2.21, C111 2.28, C108 2.28, C107 2.31, O100 2.12", "C118": "H123 1.10, H122 1.10, C117 1.53, Hf73 2.33"}, "bader_charges_e": {"Hf73": 2.65, "O100": -1.25, "Ru106": 1.02, "C118": -0.36, "sum over the atoms from the gas": 0.02}, "gap_eV": {"r²SCAN+rVV10": 1.73, "HSE06-D3(BJ)": 2.82}, "dipole_e_Å": 0.94}], "notes_on_the_results": {"doubts": ["At the saddle none of the step's own bonds is clearly forming or breaking: each is either well beyond a bond's length or little changed by the unstable mode, in which C126 moves most. So it's either a very loose saddle or that of another motion on the way, such as a group's turning. Values that rest on it are this path's, and a better path may lie lower.", "The single point of the saddle has a force of 0.12 eV/Å, where the run that made its structure had 0.02. That run had no spin, and the single point has moments."]}}], "other_sorts_that_were_searched": [{"sort": "loss of its CO to the gas", "equation": "RuCpEt(CO)₂ → Ru(C₅H₅)Et(CO)* + CO", "outcome": "The potential ranked it behind those above, so DFT didn't follow it."}], "rates": {"about": "Rates are by transition-state theory, from each named method's energies on r²SCAN+rVV10's structures, with a value for each temperature. The spread is the range of the methods' logarithms. rev-vdW-DF2 and optB88-vdW are close kin, so their agreement shows little. Gases are ideal, with their translation, rigid rotation, symmetry number and spin. Calculated vibrations are r²SCAN+rVV10's harmonic ones, of the whole molecule and of the surface's light atoms that it engages. A small imaginary one counts as real, and any under 50 cm⁻¹ is raised to that. Estimated vibrations come from a rule of ours, which turns a gas's rigid motions into soft vibrations and is fitted to calculated ones, so their prefactors are only typical ones. On 919 calculated states, most of them outside that fit, it misses the free energy's thermal part by 12% on average (about 13-fold in a rate at 280 °C), and by far more with bulky ligands, so it's shifted to match a like calculated state where there is one. Every site is taken to cover 0.2 nm², to match the calculated one, to ignore its neighbours and to trap each molecule that strikes it while it's empty. Desorption follows from that by detailed balance. “At once” marks a constant over kT/h, about 10¹³ s⁻¹, where this theory fails and no spread is given. A reaction's rate is how fast an unreacted site is converted for good, if that were its only reaction. A product can fall back until its by-product leaves, or until a further step uses it up, which is assumed to take a second. Only the time that a site spends unreacted is counted, so a rate can exceed that step's. The rate includes the wait for a molecule, so it can't exceed the collisions, and methods that all reach that limit may still differ on the barrier. Tunnelling, other conformers and a weakly bound molecule's free gliding are left out, so the spread isn't the whole error. These are single steps on an ideal face, and not rates of growth.", "celsius": [150, 250, 350, 450], "gas_pressure_Pa": 10, "log10_collisions_with_a_site_per_second": [4.2, 4.2, 4.1, 4.1], "the_whole_molecule": {"vibrations": "calculated", "entropy_of_adsorption_J_per_mol_K_at_250_C_and_1_bar": -198, "desorption": {"log10_prefactor_per_second_at_250_C": 18.3, "arrhenius_activation_energy_eV_at_250_C": {"r²SCAN+rVV10": 0.94, "rev-vdW-DF2": 0.74, "optB88-vdW": 1.04, "HSE06-D3(BJ)": 1.15, "ωB97M-V": 0.99}, "log10_rate_constant_per_second": {"r²SCAN+rVV10": [7.0, 9.2, 10.6, 11.6], "rev-vdW-DF2": [9.4, 11.1, 12.2, 13.0], "optB88-vdW": [5.8, 8.2, 9.8, 11.0], "HSE06-D3(BJ)": [4.5, 7.2, 8.9, 10.2], "ωB97M-V": [6.4, 8.7, 10.2, 11.3], "spread": [4.9, 3.9, 3.3, 2.8]}}, "log10_share_of_sites_taken_if_it_did_not_react": {"r²SCAN+rVV10": [-2.8, -5.0, -6.5, -7.6], "rev-vdW-DF2": [-5.2, -6.9, -8.1, -8.9], "optB88-vdW": [-1.6, -4.1, -5.7, -6.9], "HSE06-D3(BJ)": [-0.5, -3.0, -4.8, -6.1], "ωB97M-V": [-2.2, -4.6, -6.1, -7.2], "spread": [4.7, 3.9, 3.3, 2.8]}}, "reactions": [{"equation": "O–H* + RuCpEt(CO)₂ → O–RuEt(CO)₂* + CpH", "vibrations": "calculated", "over_its_transition_state_from_the_bound_molecule": {"log10_prefactor_per_second_at_250_C": 12.4, "arrhenius_activation_energy_eV_at_250_C": {"r²SCAN+rVV10": 1.24, "rev-vdW-DF2": 1.27, "optB88-vdW": 1.27, "HSE06-D3(BJ)": 1.52, "ωB97M-V": 1.64}, "log10_rate_constant_per_second": {"r²SCAN+rVV10": [-2.4, 0.4, 2.3, 3.7], "rev-vdW-DF2": [-2.7, 0.2, 2.1, 3.6], "optB88-vdW": [-2.7, 0.2, 2.1, 3.6], "HSE06-D3(BJ)": [-5.7, -2.3, 0.1, 1.8], "ωB97M-V": [-7.1, -3.4, -0.9, 1.0], "spread": [4.7, 3.8, 3.2, 2.7]}}, "log10_reverse_rate_constant_per_second": {"r²SCAN+rVV10": [6.5, 7.8, 8.6, 9.3], "rev-vdW-DF2": [6.9, 8.1, 8.9, 9.5], "optB88-vdW": [6.1, 7.4, 8.3, 9.0], "HSE06-D3(BJ)": [5.9, 7.3, 8.2, 8.9], "ωB97M-V": [3.1, 5.0, 6.3, 7.3], "spread": [3.8, 3.1, 2.6, 2.2]}, "desorption_of_its_by_product": {"log10_prefactor_per_second_at_250_C": 17.4, "arrhenius_activation_energy_eV_at_250_C": {"r²SCAN+rVV10": 0.54, "optB88-vdW": 0.58, "HSE06-D3(BJ)": 0.62, "ωB97M-V": 0.72}, "log10_rate_constant_per_second": {"r²SCAN+rVV10": [10.9, 12.2, 13.0, "at once"], "rev-vdW-DF2": [12.6, "at once", "at once", "at once"], "optB88-vdW": [10.4, 11.7, 12.6, "at once"], "HSE06-D3(BJ)": [10.0, 11.4, 12.4, 13.0], "ωB97M-V": [8.8, 10.5, 11.6, 12.3], "spread": [3.8, null, null, null]}}, "log10_chance_that_a_colliding_molecule_reacts_before_it_leaves": {"r²SCAN+rVV10": [-9.5, -8.8, -8.3, -7.9], "rev-vdW-DF2": [-12.1, -10.9, -10.1, -9.5], "optB88-vdW": [-8.5, -8.0, -7.7, -7.4], "HSE06-D3(BJ)": [-10.3, -9.5, -8.9, -8.4], "ωB97M-V": [-13.6, -12.1, -11.1, -10.4], "spread": [5.1, 4.1, 3.4, 3.0]}, "log10_rate_per_site_per_second_if_it_were_the_only_reaction": {"r²SCAN+rVV10": [-5.2, -4.6, -4.2, -3.8], "rev-vdW-DF2": [-7.9, -6.8, -6.0, -5.4], "optB88-vdW": [-4.3, -3.9, -3.6, -3.3], "HSE06-D3(BJ)": [-6.2, -5.3, -4.7, -4.3], "ωB97M-V": [-9.4, -8.0, -7.0, -6.3], "spread": [5.1, 4.1, 3.4, 3.0]}}, {"equation": "O–H* + RuCpEt(CO)₂ → O–Ru(C₅H₅)(CO)₂* + C₂H₆", "vibrations": "calculated and estimated", "over_its_transition_state_from_the_bound_molecule": {"log10_prefactor_per_second_at_250_C": 12.4, "log10_rate_constant_per_second": {"r²SCAN+rVV10": [-7.1, -3.3, -0.8, 1.0], "rev-vdW-DF2": [-5.7, -2.3, 0.1, 1.8], "optB88-vdW": [-6.3, -2.7, -0.3, 1.4], "HSE06-D3(BJ)": [-8.5, -4.5, -1.8, 0.2], "spread": [2.8, 2.2, 1.9, 1.6]}}, "log10_rate_per_site_per_second_if_it_were_the_only_reaction": {"r²SCAN+rVV10": [-9.9, -8.4, -7.3, -6.5], "rev-vdW-DF2": [-10.9, -9.2, -8.0, -7.2], "optB88-vdW": [-7.9, -6.8, -6.0, -5.4], "HSE06-D3(BJ)": [-9.0, -7.5, -6.6, -5.9], "spread": [3.0, 2.4, 2.0, 1.8]}}, {"equation": "RuCpEt(CO)₂ → Ru(C₅H₅)(CO)₂* + Et*", "note": "By r²SCAN+rVV10 at 250 °C its product mostly falls back, so its rate rests on the assumed further step, and would be higher if that is quicker.", "vibrations": "calculated and estimated", "over_its_transition_state_from_the_bound_molecule": {"log10_prefactor_per_second_at_250_C": 12.4, "log10_rate_constant_per_second": {"r²SCAN+rVV10": [-16.8, -11.2, -7.4, -4.7], "rev-vdW-DF2": [-15.8, -10.4, -6.8, -4.1], "optB88-vdW": [-15.6, -10.3, -6.6, -4.0], "HSE06-D3(BJ)": [-19.2, -13.1, -9.0, -6.1], "spread": [3.6, 2.8, 2.4, 2.1]}}, "log10_rate_per_site_per_second_if_it_were_the_only_reaction": {"r²SCAN+rVV10": [-19.6, -17.6, -17.2, -16.9], "rev-vdW-DF2": [-21.9, -20.5, -19.7, -19.0], "optB88-vdW": [-18.1, -17.4, -17.0, -16.7], "HSE06-D3(BJ)": [-19.7, -16.3, -15.8, -15.6], "spread": [3.8, 4.2, 3.9, 3.4]}}]}, "notes_on_the_results": {"doubts": ["D3's coefficients for Ru switch near these structures, by a step of about 0.10 eV for each such atom, so HSE06-D3(BJ)'s values are less sure."]}, "run_times": ["placing of the adsorbate's starts, by geometry alone: 4 s on 4 vCPUs (Intel Xeon).", "relaxations with a learned potential, and not DFT, 2 runs (127 atoms): 2 to 57 s each on one shared H100.", "anneals by molecular dynamics, and relaxations with a learned potential, and not DFT, 4 runs (116 to 127 atoms): 30 to 57 s each on one shared H100.", "search for poses with the learned potential PET-MAD-S 1.6.0 and D3 (127 atoms): 1,142 s on 16 vCPUs (Intel Xeon).", "r²SCAN+rVV10 relaxation, with the learned potential PET-MAD choosing the steps, 15 runs (105 to 127 atoms): 47 to 1,149 s each on 16 vCPUs (AMD EPYC, Intel Xeon).", "r²SCAN+rVV10 single point, with a search for lower electronic states, 25 runs (105 to 127 atoms): 91 to 1,162 s each on 16 vCPUs (AMD EPYC, Intel Xeon).", "r²SCAN+rVV10 relaxation of a molecule in the DFT code, with the learned potential PET-MAD choosing the steps, 3 runs (8 to 22 atoms): 19 to 73 s each on 8 vCPUs (AMD EPYC, Intel Xeon).", "r²SCAN+rVV10 single point of a molecule in the DFT code, with a search for lower electronic states, 3 runs (8 to 22 atoms): 44 to 77 s each on 8 vCPUs (AMD EPYC, Intel Xeon).", "search for the step's paths with the learned potential PET-MAD and D3(BJ), 4 runs (127 atoms): 3,136 to 4,600 s each on 32 vCPUs (AMD EPYC).", "first guesses at the step's saddles with the learned potential PET-MAD and D3(BJ), 4 runs (127 atoms): 383 to 478 s each on 16 vCPUs (AMD EPYC, Intel Xeon).", "searches for saddles and their ends with a learned potential, and not DFT, 12 runs (127 atoms): 28 to 552 s each on one shared H100.", "turning groups about their bonds, with no energies, 4 runs: 2 s each on 4 vCPUs (AMD EPYC, Intel Xeon).", "checks of the proposed structures with the learned potential PET-MAD and D3(BJ), 4 runs (127 atoms): 276 to 347 s each on 8 vCPUs (AMD EPYC, Intel Xeon).", "r²SCAN+rVV10 search for saddles and their ends in the DFT code, with the learned potential PET-MAD choosing the steps, 4 runs (127 atoms): 1,296 to 29,994 s each on 32 vCPUs (AMD EPYC, Intel Xeon).", "r²SCAN+rVV10 search for saddles and their ends in the DFT code, with the learned potential PET-MAD choosing the steps, 2 runs (127 atoms): 759 to 768 s each on one H100.", "rev-vdW-DF2 single point, with a search for lower electronic states, 3 runs (105 to 127 atoms): 53 to 116 s each on 16 vCPUs (AMD EPYC).", "optB88-vdW single point, with a search for lower electronic states, 3 runs (105 to 127 atoms): 46 to 246 s each on 16 vCPUs (AMD EPYC, Intel Xeon).", "HSE06-D3(BJ) single point, with a search for lower electronic states, 2 runs (116 to 127 atoms): 635 to 850 s each on 16 vCPUs (AMD EPYC, Intel Xeon).", "ωB97M-V single point, with a search for lower electronic states, 2 runs (116 to 127 atoms): 3,931 to 5,779 s each on 16 vCPUs (Intel Xeon).", "rev-vdW-DF2 single point of a molecule in the DFT code, with a search for lower electronic states, 3 runs (8 to 22 atoms): 22 to 69 s each on 8 vCPUs (AMD EPYC, Intel Xeon).", "optB88-vdW single point of a molecule in the DFT code, with a search for lower electronic states, 3 runs (8 to 22 atoms): 20 to 156 s each on 8 vCPUs (AMD EPYC, Intel Xeon).", "HSE06-D3(BJ) single point of a molecule in the DFT code, with a search for lower electronic states (22 atoms): 9 s on one H200.", "ωB97M-V single point of a molecule in the DFT code, with a search for lower electronic states (22 atoms): 16 s on one H200.", "HSE06-D3(BJ) single point of a molecule in the DFT code, with a search for lower electronic states, 2 runs (8 to 11 atoms): 25 to 47 s each on 8 vCPUs (AMD EPYC, Intel Xeon).", "ωB97M-V single point of a molecule in the DFT code, with a search for lower electronic states (11 atoms): 76 s on 8 vCPUs (AMD EPYC).", "HSE06-D3(BJ) single point, with a search for lower electronic states (105 atoms): 24 s on one H200.", "ωB97M-V single point, with a search for lower electronic states (105 atoms): 50 s on one H200.", "rev-vdW-DF2 single points on 6 structures in the DFT code, with a search for lower electronic states (127 atoms): 469 s on 16 vCPUs (AMD EPYC).", "optB88-vdW single points on 6 structures in the DFT code, with a search for lower electronic states (127 atoms): 1,294 s on 16 vCPUs (Intel Xeon).", "HSE06-D3(BJ) single points on 6 structures in the DFT code, with a search for lower electronic states (127 atoms): 10,428 s on 16 vCPUs (Intel Xeon).", "ωB97M-V single points on 6 structures in the DFT code, with a search for lower electronic states (127 atoms): 14,795 s on 16 vCPUs (AMD EPYC).", "rev-vdW-DF2 single points on 5 structures in the DFT code, with a search for lower electronic states (127 atoms): 345 s on 16 vCPUs (AMD EPYC).", "optB88-vdW single points on 5 structures in the DFT code, with a search for lower electronic states (127 atoms): 1,242 s on 16 vCPUs (Intel Xeon).", "HSE06-D3(BJ) single points on 5 structures in the DFT code, with a search for lower electronic states (127 atoms): 5,571 s on 16 vCPUs (Intel Xeon).", "rev-vdW-DF2 single points on 3 structures in the DFT code, with a search for lower electronic states (127 atoms): 710 s on 16 vCPUs (AMD EPYC).", "optB88-vdW single points on 3 structures in the DFT code, with a search for lower electronic states (127 atoms): 916 s on 16 vCPUs (Intel Xeon).", "HSE06-D3(BJ) single points on 3 structures in the DFT code, with a search for lower electronic states (127 atoms): 5,322 s on 16 vCPUs (Intel Xeon).", "r²SCAN+rVV10 force constants by finite differences in the DFT code, 16 runs (105 to 127 atoms): 128 to 2,315 s each on 16 vCPUs (AMD EPYC, Intel Xeon).", "r²SCAN+rVV10 force constants by finite differences in the DFT code, 2 runs (11 to 22 atoms): 251 to 1,392 s each on 8 vCPUs (AMD EPYC, Intel Xeon)."]}